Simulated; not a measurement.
{"formula": "ZnAlMoO4", "space_group": "Cmcm", "property": "relaxed structure and formation energy", "method": {"name": "r²SCAN+U (U = 2.7 eV on Mo)", "program": "our DFT code", "known_error": "On oxides and halides with a U in our tests, it missed measured formation enthalpies by 0.03 eV per atom and volumes by 1% on average. Its competing phases and elements may have used any of our builds. Put on one zero, their energies agreed within 0.13 meV per atom in nine of ten, but about one magnetic run in fifty ended in another state."}, "notes": ["The hull is built from a list of measured and predicted phases of these elements, in the same method. Most of those were relaxed by a learned potential and then loosely by DFT, which in a few left the potential's cell as it was.", "The energies of the metals with a U, and of O₂, F₂ and Cl₂, each have a shift that is fitted to measured formation enthalpies.", "A label such as O1 counts that element's sites, in the structure's order.", "The formation energy is relative to hcp Zn, fcc Al, Mo's fitted energy and O₂'s fitted energy.", "Our list of phases has no other structure of this formula, so none was compared.", "In r²SCAN+U, our DFT code puts Mo₂O₃, of which our lists have no measured sample, 0.2 eV per Mo below a mixture of Mo and MoO₂, with the metal at its fitted energy. VASP, whose U acts on other orbitals, puts it 0.1 eV above. So the energy of a reaction in which trivalent Mo changes its valence is unsure by a few tenths of an eV per Mo, which can bear on the energy above the hull.", "Its gap is called direct or indirect in the zone of the magnetic cell, which is twice as large as the crystal's primitive cell and folds its bands.", "The gap in r²SCAN+U may be too narrow, but a U on Mo or W can also open a gap in a crystal that is really a metal.", "r²SCAN+U can choose the wrong magnetic order, or give one to a crystal that really has none."], "caution": "Some of these results are doubtful; see the notes after them.", "structure": {"cell": {"a": 5.748, "b": 8.866, "c": 6.188}, "sites": [["Zn", "4c", 0, 0.3367, 0.25], ["Al", "4c", 0, 0.6504, 0.25], ["Mo", "4a", 0, 0, 0], ["O", "8f", 0, 0.2375, 0.5207], ["O", "8g", 0.235, 0.5151, 0.25]], "relaxed_in": "r²SCAN+U (U = 2.7 eV on Mo)", "before_relaxation": {"source": "a calculated one from the Alexandria database", "space_group": "Cmcm", "cell": {"a": 5.783, "b": 8.923, "c": 6.394}, "sites": [["Zn", "4c", 0, 0.334, 0.25], ["Al", "4c", 0, 0.6496, 0.25], ["Mo", "4a", 0, 0, 0], ["O", "8f", 0, 0.2405, 0.5225], ["O", "8g", 0.2385, 0.5154, 0.25]]}}, "values": {"formation_energy_eV_per_atom": -2.342, "energy_above_hull_meV_per_atom": 88, "band_gap_eV": 2.38, "gap_is_direct": false, "least_direct_gap_eV": 2.75, "density_g_per_cm3": 5.31, "volume_Å3_per_atom": 11.26, "magnetic_order": "antiferromagnetic", "kind_of_order_is_decided_in_this_method": true, "net_moment_μB_per_formula_unit": 0.0, "dimensions_of_bonding": 3, "is_polar": false, "nearest_neighbours_Å": {"Al–O": 1.73, "Zn–O": 1.89, "Mo–O": 2.11}, "neighbours": {"Zn": "4 O (2 at 1.89 and 2 at 2.08 Å) [ZnO₄, with angles of 81, 111 and 125°]", "Al": "4 O (2 at 1.73 and 2 at 1.81 Å) [AlO₄ tetrahedron, angles 97 to 112°]", "Mo": "6 O (2 at 2.11 and 4 at 2.17 Å) [MoO₆ octahedron]", "O1": "1 Al at 1.73 Å, 1 Zn at 1.89 Å and 1 Mo at 2.11 Å", "O2": "1 Al at 1.81 Å, 1 Zn at 2.08 Å and 2 Mo at 2.17 Å"}, "shortest_distances_of_other_pairs_Å": {"Zn–Al": 2.78, "Mo–Mo": 3.09, "Zn–Mo": 3.36, "Al–Mo": 3.46}, "lowest_mixture_of_other_formulas": [{"formula": "ZnAl2O4", "space_group": "Fd-3m", "share_of_atoms": 0.5, "formation_energy_eV_per_atom": -2.981, "structure_is_from": "the Materials Project"}, {"formula": "ZnMo2O4", "space_group": "Fd-3m", "share_of_atoms": 0.5, "formation_energy_eV_per_atom": -1.88, "structure_is_from": "the Materials Project"}], "energy_above_that_mixture_meV_per_atom": 88}, "notes_on_the_results": {"notes": ["DFT reaches this structure both by itself and after a learned potential has taken the relaxation's first steps. No distortion of lower symmetry was looked for, except any that an order of spins or orbitals brings, so the crystal may be unstable against one.", "Through its 4 O, Zn shares an edge with 1 Al, and corners with 2 Al and 6 Mo. Through its 4 O, Al shares an edge with 1 Zn, and corners with 2 Zn and 6 Mo. Through its 6 O, Mo shares edges with 2 Mo, and corners with 6 Zn and 6 Al.", "Occupations of the d shells' natural orbitals, out of 1 for each spin, with U = 2.7 eV on Mo: Mo, majority 0.99 × 2, 0.97, 0.29, 0.27 and minority 0.25, 0.23, 0.10 × 2, 0.09.", "A U works against bonds between atoms of Mo or W, and favours moments in their place. In our tests the U stretched the Mo–Mo pairs of four halides 0.6 to 0.7 Å beyond their measured lengths, which r²SCAN alone missed by 0.2 to 0.3. It stretched two other crystals' by 0.2, and left several as they were. In this crystal, atoms of Mo or W have moments, and their polyhedra share edges or faces. Not all such neighbours really bond. But if these do, their moments, their couplings and the gap may be false, and a form with shorter bonds may be more stable. An oxide may also seem much more stable than it is: of 36 with such moments, the U lowered the energy above the hull in 28, and by over 100 meV per atom in 11."]}, "run_times": {"relaxation_and_ground_state": ["The learned potential PET-MAD, first guess at the structure, which DFT may not use (14 atoms): 17 s on 4 vCPUs (AMD EPYC).", "Our DFT code, r²SCAN+U single point, 12 runs: from 7 s (14 atoms, 60 k-points, light settings) to 22 s (28 atoms, 30 k-points, spin-polarised, light settings) on 4 vCPUs (AMD EPYC), summing to 2.9 min.", "Our DFT code, r²SCAN+U single point, 5 runs (spin-polarised): from 8 s (28 atoms, 32 k-points, light settings) to 14 s (28 atoms, 120 k-points) on 16 vCPUs (AMD EPYC), summing to 52 s.", "Our DFT code, r²SCAN+U search for the lowest filling of the orbitals (14 atoms, 3×3×3 k-mesh, spin-polarised, light settings): 2.1 min on 4 vCPUs (AMD EPYC).", "Our DFT code, r²SCAN+U relaxation, 4 runs (spin-polarised): from 10 s (14 atoms, 128 k-points, 2 steps) to 26 s (28 atoms, 36 k-points, 7 steps) on 16 vCPUs (AMD EPYC), summing to 69 s.", "Our DFT code, r²SCAN+U relaxation (14 atoms, 45 k-points, spin-polarised, 5 steps): 16 s on 4 vCPUs (AMD EPYC).", "Our DFT code, r²SCAN+U single point with band energies, 3 runs (28 atoms, 120 k-points, spin-polarised): from 12 s (bands at 10 k-points) to 32 s (bands at 94 k-points) on 16 vCPUs (AMD EPYC), summing to 64 s.", "Together these used 72 vCPU-minutes."]}}